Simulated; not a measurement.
{"formula": "KLuW2O8", "space_group": "C2/c", "property": "the optical frequencies, with the atoms that move in each", "method": {"name": "lattice dynamics at Γ, starting from the crystal as relaxed in optB88-vdW", "program": "VASP 6.6.1", "run_in": "optB88-vdW", "as_run": ["VASP calculated the vibrations at Γ from displacements in optB88-vdW, for the relaxed crystal."], "in_general": "The harmonic frequencies at the zone centre of the primitive cell are calculated in the ground state's own method and magnetic order, for a metal or an insulator. They leave out the longitudinal shift, anharmonicity and the rest of the zone, so they can't show that a crystal is stable. Against 15 or more crystals' measurements, r²SCAN's and HSE06's highest frequency was typically 2 or 3% off, more if soft. Our DFT code gives the force constants, or VASP the forces on displaced atoms, from which our own scripts take them. The scripts impose the crystal's symmetry and the acoustic sum rule, and find the modes."}, "notes": ["VASP calculated the vibrations at Γ from displacements in optB88-vdW, for the relaxed crystal."], "values": {"lowest_optical_vibration_at_Γ_in_cm⁻¹": 61, "highest_vibration_at_Γ_without_the_longitudinal_shift_in_cm⁻¹": 909}, "structure": {"cell": {"a": 10.688, "b": 10.287, "c": 7.512, "beta": 130.82}, "sites": [["K", "4e", 0, 0.2021, 0.25], ["Lu", "4e", 0, 0.7728, 0.25], ["W", "8f", 0.1981, 0.5, 0.2347], ["O", "8f", 0.0219, 0.39, 0.9675], ["O", "8f", 0.1245, 0.0852, 0.6871], ["O", "8f", 0.1924, 0.4238, 0.4464], ["O", "8f", 0.2205, 0.1585, 0.1207]], "relaxed_in": "optB88-vdW", "starting_structure": "a measured one from the Crystallography Open Database"}, "notes_on_the_results": {"notes": ["Optical vibrations at Γ in cm⁻¹, each with the element that has the largest share of its kinetic energy: 61 (55% Lu), 84 (82% W), 96 (50% Lu), 98 (51% W), 102 (42% W), 107 (58% Lu), 109 (54% Lu), 110 (54% W), 114 (83% K), 117 (51% W), 128 (80% K), 129 (49% K), 140 (68% K), 144 (70% W), 153 (69% K), 154 (49% K), 157 (88% O), 168 (80% O), 169 (68% W), 175 (85% O), 185 (46% W), 194 (50% W), 201 (93% O), 215 (42% W), 218 (49% O), 228 (91% O), 229 (89% O), 255 (86% O), 255 (64% O), 276 (91% O), 277 (81% O), 283 (99% O), 287 (96% O), 292 (94% O), 294 (99% O), 307 (91% O), 317 (95% O), 333 (93% O), 337 (95% O), 340 (85% O), 357 (89% O), 362 (94% O), 368 (94% O), 384 (93% O), 393 (88% O), 406 (96% O), 418 (96% O), 424 (99% O), 425 (99% O), 438 (99% O), 451 (89% O), 509 (100% O), 512 (100% O), 589 (92% O), 604 (92% O), 658 (98% O), 665 (98% O), 703 (95% O), 723 (95% O), 745 (93% O), 753 (93% O), 761 (92% O), 761 (92% O), 787 (92% O), 816 (93% O), 856 (99% O), 887 (97% O), 896 (98% O), 909 (97% O). In a polar crystal these are the transverse frequencies.", "Each element's frequency in cm⁻¹, if one of its atoms moved in every primitive cell, all in step, with the other atoms held, as a root mean square over sites and directions: K 133, Lu 137, W 260 and O 508. The root mean square of all the frequencies at Γ, with the three acoustic ones as zero, is 432 cm⁻¹."]}, "run_times": {"this_calculation": ["VASP, optB88-vdW forces in one displaced cell for Γ phonons, 36 runs (24 atoms, 3×3×3 k-mesh): 4.5 to 13 min each on 16 vCPUs, summing to 3.9 h."]}}